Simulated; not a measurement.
{"formula": "VOBrCl", "space_group": "C2", "property": "effective masses", "method": {"name": "r²SCAN+U+rVV10 without spin–orbit coupling or phonons, as the bare bands' conductivity masses, averaged over each edge's carriers at 300 K", "program": "The DFT code and BoltzTraP2 26.3.1"}, "notes": ["The layers lie in the bc plane.", "A carrier's mass is the harmonic mean over directions.", "The distance to the next band is the least at one k-point, among the states within 0.1 eV of the edge.", "The moments are held in their order, which a real crystal may have lost at 300 K. Another order, even of nearly the same energy, can halve or double a heavy mass.", "Values are capped at 50 mₑ. A heavier mass is only rough, and the interpolation's noise can make it far too light.", "These masses can depend strongly on the U, and with the same U two codes differed by a quarter in one of our tests. Real carriers in such a crystal may hop as small polarons, which are left out.", "The remaining notes are on the crystal's structure and ground state.", "In our tests on five chlorides and bromides, the gap in r²SCAN with a U was up to 1.5 eV too narrow.", "r²SCAN+U+rVV10 can choose the wrong magnetic order, or give one to a crystal that really has none.", "A U can give moments to a compound with one d electron that really has none, as it does the metal SrVO₃, and VO₂, whose ions really pair."], "caution": "Some of these results are doubtful; see the notes after them.", "structure": {"cell": {"a": 12.783, "b": 3.719, "c": 7.018, "beta": 106.34}, "sites": [["V", "4c", 0.0007, 0, 0.2415], ["O", "4c", 0.0012, 0.4376, 0.243], ["Br", "4c", 0.1423, 0.9263, 0.5745], ["Cl", "4c", 0.1356, 0.9275, 0.0679]], "relaxed_in": "r²SCAN+U+rVV10 (U = 1 eV on V)", "starting_structure": "a calculated one, made by putting other elements into a structure from the Materials Project or the Crystallography Open Database and relaxing it with the learned potential PET-OMat"}, "values": {"electron_mass_mₑ": 2.1, "electron_masses_by_direction_mₑ": {"along b": 0.72, "along c": 34, "normal to the bc plane": "over 50"}, "electron_mass_within_layers_mₑ": 1.4, "electron_density_of_states_mass_mₑ": 7.1, "effective_density_of_conduction_states_at_300_K_per_cm3": 4.8e+20, "distance_to_the_next_conduction_band_of_its_spin_eV": 0.0, "hole_mass_mₑ": 6.3, "hole_masses_by_direction_mₑ": {"along b": 3.6, "at 3° from a": 7.0, "at 3° from the normal to the ab plane": 19}, "hole_mass_within_layers_mₑ": 6.0, "hole_density_of_states_mass_mₑ": 7.4, "effective_density_of_valence_states_at_300_K_per_cm3": 5e+20, "distance_to_the_next_valence_band_of_its_spin_eV": 0.0}, "ground_state": {"method": "r²SCAN+U+rVV10", "program": "dft", "energy_above_hull_meV_per_atom": 1, "magnetic_order": "antiferromagnetic"}, "notes_on_the_results": {"notes": ["Electrons: 0.72 mₑ along b, 33.5 along c and 270 normal to the bc plane, with a harmonic mean of 2.10. Within the layers the mass runs from 0.72 mₑ along b to 33.5 along c, with a harmonic mean of 1.40. Their density-of-states mass, with all bands and valleys, is 7.13 mₑ. At the edge's own wavevector, the next band of its spin lies 0.02 eV higher. Among the states within 0.1 eV of the edge, that vertical distance falls to zero.", "The magnetic cell is twice as large as the crystal's primitive cell. That folds the bands, so the next band can be the same one, brought from another wavevector."], "on_the_method": {"known_error": "We have no test on magnets or on bands as narrow as its holes', whose masses depend strongly on the functional and the U, and whose real carriers often hop as small polarons."}}, "run_times": {"this_property": ["r²SCAN+U+rVV10 single point with band energies, 6 runs (16 atoms, 120 k-points, spin-polarised): from 13 s (bands at 1 k-point) to 2.4 min (bands at 281 k-points) on 16 vCPUs, summing to 6.3 min.", "BoltzTraP2, band interpolation and Boltzmann transport (16 atoms, 20 bands, 480 irreducible k-points): 11 s on 4 vCPUs (AMD EPYC).", "Together these used 1.7 vCPU-hours."]}}